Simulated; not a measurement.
{"fragment": "Hf(HCl)(NH)", "formula": "HfH2NCl", "face": "HfN(100)", "about": "Part of a network of reactions for the thermal atomic layer deposition of HfN on itself. The slab was cut from the crystal at rev-vdW-DF2's lattice (a = 4.529 Å), and is 6.9 Å thick, with its lowest 50% of atoms held and Hf and N outermost. In rev-vdW-DF2 it had the lowest surface energy of 6 endings with the film's own formula, of 6 low-index faces that aren't polar, each in its smallest cell. In rev-vdW-DF2's tests of this slab with Cl, CO and an adatom, a finer k-mesh than the energies' moved an energy of adsorption by up to 0.02 eV (1.1%), a wider cell (where the site was the same) by 0.01 eV (0.6%), and more held layers by 0.07 eV (3.0%), where the percentages are of those energies' mean size. Its low work function can bring the program's warning of density in the vacuum, but 7.5 Å more vacuum moved the energies of NH₃, NH₂ and Br by at most 0.001 eV (0.1% of their binding). Vibrations are taken on a rigid slab, so by the reduced mass the stretch of a bond to one of its N, other than H's, can be a quarter or more too low.", "method": "Plane-wave PAW DFT. rev-vdW-DF2 made the structures and vibrations, from starts that learned potentials proposed, and r²SCAN+rVV10, optB88-vdW and RPBE are single points on those structures. optB88-vdW is close kin to rev-vdW-DF2, so their agreement shows little, and RPBE has no dispersion, so it binds large fragments too weakly. A star marks what is adsorbed. Each fragment is alone in its cell on a clean face, where a film that grows is crowded and rough. Energies are electronic, with no zero-point energy unless they say so. The slab is Hf40N40, with its lowest 40 atoms held, in a cell of 1.03 nm² by 25 Å, with a dipole correction. Its k-mesh is 2×2 shifted for structures and 3×3 for energies, which are extrapolated from a Gaussian smearing of 0.2 eV. Each energy had a search for lower electronic states. rev-vdW-DF2's also tested for a magnet, and the other methods have spin only where it found one. Free molecules and solids were relaxed in rev-vdW-DF2 too, in cells and meshes of their own, and each method has one cutoff for them and the slab. Atoms count as bonded within 1.22 times the sum of their covalent radii plus 0.1 Å, and hollows of different stacking aren't told apart. Wavenumbers are with the slab held still, so by the reduced mass the stretch of a bond to one of its atoms is too low, by up to about half where that atom is much the lighter.", "search": "The learned potential PET-MAD relaxed 112 starts, which were made by docking it at random sites. It then tried 64 changes to the lowest. Another learned potential relaxed 144 more starts. DFT relaxed 4 of the proposed structures.", "known_errors": ["Against 9 binding energies of H, O and small molecules on Ru, Rh and Ir, derived from measurements, the mean absolute error was 0.33 eV (29% of the mean size) in rev-vdW-DF2, 0.49 (43%) in r²SCAN+rVV10, 0.33 (29%) in optB88-vdW and 0.29 (25%) in RPBE. In rev-vdW-DF2, all of them were too strong. RPBE's error is mostly that of NH₃ and two alkanes, which it binds too weakly or not at all. In rev-vdW-DF2, 7 differences between them of over 0.2 eV (0.61 on average) were 25% off, and 100% had the right sign. So rev-vdW-DF2 missed our pass mark (0.2 eV and 25%, with differences under 50% off and 85% right in sign). Trends between faces are barely tested. No measured case had a halogen, a precursor or a large ligand, or was on Mo or a compound.", "In all 26 whole reactions that were checked against tabulated enthalpies (of metal halides, carbonyls and RuO₄), all four methods put the way from the gaseous precursor to the film too far uphill, by a mean 1.6 to 1.9 eV a molecule (47% to 57% of the mean size). Their spread doesn't show this error, and how it's shared among the steps is unknown.", "A random 75 early fragments were searched again, about three times as hard and from another seed. In rev-vdW-DF2 that found a state over 0.1 eV lower (3% of a mean formation energy) in 6 of them, by at most 0.8 eV. The larger ones among them had had about 50 to 65 starts on PET-MAD, where later ones have 112."], "first_starts_that_became_something_else_on_PET-MAD": {"Hf(NH)Cl* + H*": 58, "Hf(NH2)Cl*": 24, "HfH(NH)Cl*": 23}, "formation_energy_eV": {"reaction": "Hf(solid) + HCl(g) + NH3(g) → Hf(HCl)(NH)* + H2(g)", "rev-vdW-DF2": -0.04, "r²SCAN+rVV10": -0.19, "optB88-vdW": -0.29, "RPBE": 0.85, "range": "1.14 eV, 333% of their mean size (0.25 eV without RPBE)", "signs": "differ, but only by RPBE's"}, "in_rev-vdW-DF2": {"bonded": "Hf to 4 Hf and 1 N; N to 2 Hf", "bonds_to_the_slab_Å": {"Hf1–N(s)": [2.17], "Hf1–Hf(s)": [2.98, 2.99, 3.26, 3.28], "N4–Hf(s)": [2.33, 2.44]}, "own_bonds_Å": {"Hf1–Cl2": 2.52, "Cl2–H3": 1.46, "Hf1–N4": 2.01, "N4–H5": 1.02}, "bader_charge_e": -0.49, "bader_charges_e": {"Hf1": 1.11, "Cl2": -0.48, "H3": 0.07, "N4": -1.51, "H5": 0.33}, "work_function_eV": {"clean": 2.87, "with_it": 3.06}, "d_band_centre_of_the_bonded_atoms_when_clean_eV": 1.44, "largest_move_of_a_slab_atom_Å": 0.19, "wavenumbers_cm-1": "36 46 86 92 127 136 197 340 367 497 587 667 698 1274 3398", "structure_Å": "Hf1 0.00 0.00 2.07; Cl2 -2.06 0.59 3.39; H3 -2.05 0.03 4.74; N4 1.93 0.52 1.85; H5 2.68 0.79 2.49; Hf(s) -1.69 1.21 -0.07; Hf(s) 1.46 2.08 0.03; Hf(s) 2.43 -0.86 0.04; Hf(s) -0.62 -2.03 -0.05; N(s) 0.30 0.07 -0.08"}, "doubts": ["Some of these results are doubtful; see the notes after them."], "notes_on_the_results": {"doubts": ["In DFT 3 of its 4 starts didn't stay whole, and the lowest of those became HfH(NH)Cl*, so this minimum may be a high and short-lived one, whose energy is no guide to how strongly the face binds it."]}, "run_times": ["a search for a fragment's poses with the learned potential PET-MAD (85 atoms): 656 s on 16 vCPUs (Intel Xeon).", "relaxations with a learned potential, and not DFT (85 atoms): 35 s on one shared H100.", "rev-vdW-DF2 relaxation of a slab, 5 runs (80 to 85 atoms): 41 to 2,610 s each on 16 vCPUs (AMD EPYC, Intel Xeon).", "rev-vdW-DF2 single point on a slab, with a search for lower electronic states, 3 runs (80 to 85 atoms): 50 to 641 s each on 16 vCPUs (AMD EPYC, Intel Xeon).", "r²SCAN+rVV10 single point on a slab, with a search for lower electronic states, 2 runs (80 to 85 atoms): 185 to 273 s each on 16 vCPUs (AMD EPYC).", "optB88-vdW single point on a slab, with a search for lower electronic states, 2 runs (80 to 85 atoms): 68 to 90 s each on 16 vCPUs (AMD EPYC).", "RPBE single point on a slab, with a search for lower electronic states, 2 runs (80 to 85 atoms): 60 to 230 s each on 16 vCPUs (AMD EPYC, Intel Xeon).", "rev-vdW-DF2 force constants of an adsorbate by finite differences in the DFT code (85 atoms): 745 s on 16 vCPUs (AMD EPYC)."]}